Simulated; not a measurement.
{"series": "Guests put into the same voids of amorphous Ru₈₀P₂₀, in which only the guest changes", "guest": "Mo", "host": "amorphous Ru₈₀P₂₀", "what": "One extra Mo atom, put in turn into each cell's roomiest void and the roomiest that lies 4.5 Å or more from that, and the lowest way that was found out of the place in which it comes to rest. That can be the site of a host atom, which it has pushed away. These are single hops, often uphill or with neighbours moving too, and not a path across the film.", "method": "Plane-wave PAW DFT in our DFT code, in neutral cells at the host's own lattice, with a Gaussian smearing of 0.1 eV and no vibrational terms. r²SCAN relaxed the atoms to about 0.025 eV/Å, and ran climbing-image elastic bands to 0.06, at the one k-point (¼, ¼, ¼) and without the program's default test that a top has only one unstable direction. Its energies are single points with a search for lower electronic states, on a shifted 2×2×2 mesh, with a smooth cutoff centred on 510 eV, and are extrapolated to no smearing. PBEsol and RPBE have the same structures, scaled to the host's volume in that functional, with no relaxation or search of their own, so a very low barrier can come out negative. They start from r²SCAN's state, or for a foreign guest from V to Ni afresh, with a moment on it.", "search": "The learned potential PET-MAD-S 1.6 let the guest fall, up to six times, to any lower state that it found within 2 Å or behind a barrier under 0.3 eV. It then pulled it in up to 16 directions until it rested in a well 2 Å or more away, and relaxed up to six of those paths. r²SCAN ran up to four of the lowest. From r²SCAN's start, another learned potential then made bands to up to 32 points around the guest, and r²SCAN ran up to three of the lowest. Where r²SCAN met a lower start, both searches proposed again from there, for up to six rounds in all. r²SCAN's lowest band from the last start that moves the guest 1.8 Å or more is given, with any that ends in a well preferred. In 1 of the voids a like guest's result pointed to a much lower path or site, so its path, or its whole structure with this guest in its place, was tried too, with more rounds from any lower start. ", "definitions": "The solution energy is the cell's with the guest, less the host's and that of an atom of the guest's element. Where the host relaxed to a lower state once the guest was taken out, that state is the reference (host_settled_by_eV). The barrier is the path's top over its start, and the top over the element is the sum of those two. Any settling of the glass along the path counts in its top and end. Where the guest's resting place includes the chief moves of a still lower state, which the same cell reached once a guest was taken out in another run, that one is the reference (host_settled_in_another_run_by_eV). An element's reference is its crystal, relaxed in each functional: body-centred cubic Mo. A rate is (kT/h) exp(−barrier/kT), with that prefactor assumed, for a guest that is already at the start. It ignores the hop back, and so is no rate of diffusion. Neighbours lie within 0.45 Å of the sum of the two covalent radii. Charges and volumes are Bader's, and are null where the program warned of unstable basins at or beside the guest, and for Be, whose charges proved erratic. Moments are Hirshfeld's, and in a host that is otherwise no magnet a small one on the cell alone may be an artefact. atoms_near lists those within 3.6 Å of the guest, by their x, y and z from it in Å. band is at the one k-point, and gives each image's distance of the guest from its start in Å, and its energy in eV. Of the other bands, an unfinished one was usually stopped as too high, so its top is no saddle, and one to no well ends under 0.05 eV below its top. band's_warnings are the program's own codes. estimated_change_at_a_relaxed_volume_eV comes from the pressures and the bulk modulus, and isn't included in any value.", "lab_check": "This missed its check. In 16 scored cases in Pd–Cu–Si and Fe–Ni–B glasses, the main method's mean barrier was on average 58% from the measured activation energy of diffusion (as tabulated by Faupel et al., Rev. Mod. Phys., 2003), and too low in all, where our mark was 25%. So these single hops' barriers and rates shouldn't be taken for those of long-range diffusion. Changes between guests in one glass were off by a mean of 0.84 eV, or 95% of their measured size, and 29 of the 45 over 0.3 eV had the right sign. No solution energy was checked.", "known_errors": "Sites differ, so in nitrides and carbides a case's mean solution energy has a standard error of about 0.24 eV (34% of its typical size), and its mean barrier one of 0.23 eV (18%). In other hosts those are 0.16 eV (26%) and 0.18 eV (16%). A missed path leaves a barrier too high, and a missed site leaves a solution energy too high and usually its barrier too low. A settling of the glass that no run exposed counts as binding, and leaves a solution energy too low. The later rounds of the search lowered the first round's top by over 0.1 eV in 161 of 791 voids. In 5% of hops the motion across the top is chiefly the host's, so the barrier of the guest's own step may differ. In 15 cases, a search twice as hard from another seed moved 90 solution energies by a mean of 0.24 eV (31% of their mean size): 22 down and 14 up by over 0.1 eV, and at worst by 2.0. It moved 88 barriers by a mean of 0.29 eV (22% of their mean size): 22 down and 24 up by over 0.1 eV, and at worst by 2.5. It moved those 15 cases' mean barriers by a mean of 0.16 eV (12% of their mean size). Going from the one k-point to the mesh moved 1309 barriers of voids and vacancies by a mean of 0.05 eV (5% of their mean size), and a 3×3×3 mesh then moved 16 voids' barriers by a mean of 0.02 eV (1% of their mean size). VASP's r²SCAN, on the same structures, differed from 23 barriers by a mean of 0.005 eV (0.5% of their mean size). The test of a top's order left 13 voids' barriers unchanged, 12 of them in metallic glasses. Three more, in trial cells of nitrides, gave no comparison, as the repeat found a lower start. No larger cell was tried.", "the_host": {"cells": "3 periodic cells with no surface, chosen from four or five for a low energy and no strong Bragg peak, though so small a cell can be partly ordered or demixed. Learned potentials quenched them from the melt (NEP89, under 1 GPa, at about 2 and 40 K/ps). The learned PET-MAD-S 1.6 annealed each briefly and kept whichever of 500 or more local disturbances, swaps of unlike atoms among them, lowered it, and r²SCAN relaxed it to about zero stress. Such a glass can still settle further, and a deposited film can be more porous, less pure or crystalline.", "atoms_in_a_cell": {"P": 20, "Ru": 80}, "in_r²SCAN_without_spin": {"density_g_cm3": 10.66, "one_cell's_rough_bulk_modulus_GPa": 290, "states_at_the_Fermi_level_per_eV_and_atom": 0.82, "mean_Bader_charges_e": {"P": -0.18, "Ru": 0.04}}}, "over_the_voids": {"solution_energy_eV": {"count": 6, "mean": {"r²SCAN": 0.25, "PBEsol": 0.16, "RPBE": 0.2}, "r²SCAN's_range": [-0.31, 0.69], "r²SCAN's_standard_error": 0.19, "methods'_agreement_beyond_0.05_eV": {"on_each_member's_sign": {"agree": 6, "disagree": 0}, "on_each_pair's_order": {"agree": 13, "disagree": 0, "too_close_to_tell": 2}}}, "barrier_eV": {"count": 6, "mean": {"r²SCAN": 1.49, "PBEsol": 1.65, "RPBE": 1.4}, "r²SCAN's_range": [2.39], "r²SCAN's_standard_error": 0.25, "methods'_agreement_beyond_0.05_eV": {"on_each_member's_sign": {"agree": 6, "disagree": 0}, "on_each_pair's_order": {"agree": 15, "disagree": 0}}}, "top_over_the_element_eV": {"count": 6, "mean": {"r²SCAN": 1.75, "PBEsol": 1.82, "RPBE": 1.6}, "r²SCAN's_range": [0.69, 3.0], "r²SCAN's_standard_error": 0.31, "methods'_agreement_beyond_0.05_eV": {"on_each_member's_sign": {"agree": 6, "disagree": 0}, "on_each_pair's_order": {"agree": 14, "disagree": 0, "too_close_to_tell": 1}}}}, "voids": [{"cell": 1, "solution_energy_eV": {"PBEsol": 0.62, "RPBE": 0.63}, "barrier_eV": {"PBEsol": 0.76, "RPBE": 0.62}, "top_over_the_element_eV": {"PBEsol": 1.38, "RPBE": 1.24}, "end_over_start_eV": {"PBEsol": -0.32, "RPBE": -0.33}, "log10_of_the_hop's_rate_per_s": {"100 °C": {"r²SCAN": 3.2, "PBEsol": 2.6, "RPBE": 4.6, "spread": 2.0}, "400 °C": {"r²SCAN": 7.8, "PBEsol": 7.4, "RPBE": 8.5, "spread": 1.1}}, "in_r²SCAN": {"start's_distance_from_the_void_Å": 1.6, "at_the_start": {"neighbours": {"P": {"count": 1, "shortest_Å": 2.66, "mean_Å": 2.66}, "Ru": {"count": 12, "shortest_Å": 2.51, "mean_Å": 2.83}}, "charge_e": 0.92, "volume_Å³": 13.1, "moment_μB": 0.0, "atoms_near": "Ru 0.78 -1.18 2.08; Ru -0.46 2.30 0.90; Ru 0.24 -1.95 -1.65; Ru -2.55 -0.45 -0.17; P 0.56 1.08 -2.37; Ru 1.66 2.06 -0.62; Ru -1.02 -2.52 0.69; Ru -1.45 -0.08 -2.49; Ru -1.92 -0.61 2.27; Ru -2.05 2.02 -1.02; Ru 1.71 1.48 2.07; Ru 2.21 -0.44 -2.14; Ru 2.60 -1.77 0.06; P -0.22 0.66 3.13; P 0.98 -3.35 0.14"}, "host_atoms_displaced_over_1_Å_at_the_start": {"Ru": 1}, "rise_in_the_cell's_pressure_on_insertion_GPa": 3.7, "estimated_change_at_a_relaxed_volume_eV": {"solution_energy": -0.21, "barrier": -0.03}, "at_the_top": {"neighbours": {"P": {"count": 3, "shortest_Å": 2.53, "mean_Å": 2.79}, "Ru": {"count": 10, "shortest_Å": 2.45, "mean_Å": 2.71}}, "charge_e": 0.9, "volume_Å³": 12.2, "moment_μB": 0.0}, "moving_most_across_the_top": "Ru, 5.1 Å from the guest", "at_the_end": {"neighbours": {"P": {"count": 3, "shortest_Å": 2.54, "mean_Å": 2.69}, "Ru": {"count": 10, "shortest_Å": 2.49, "mean_Å": 2.79}}, "charge_e": 0.94, "volume_Å³": 12.8, "moment_μB": 0.0}, "jump_Å": 2.12, "neighbours_left_behind": 6, "other_atoms_that_moved_over_1_Å": ["Ru 2.3", "Ru 2.1", "Ru 1.2", "Ru 1.0"], "band": [[0.0, 0.0], [0.3, 0.09], [0.6, 0.09], [0.7, 0.16], [0.6, 0.19], [0.7, 0.33], [0.9], [1.2, 0.35], [1.6, -0.01], [1.7, -0.28], [2.1, -0.49]], "other_bands'_tops_eV": ["0.93", "2.48 (unfinished)", "2.71 (unfinished)", "3.03 (unfinished)"], "moved_with_spin": false, "rise_in_the_cell's_pressure_from_start_to_top_GPa": 0.25}}, {"cell": 1, "solution_energy_eV": {"r²SCAN": 0.15, "PBEsol": 0.1, "RPBE": 0.09}, "barrier_eV": {"r²SCAN": 1.55, "PBEsol": 1.72, "RPBE": 1.47}, "top_over_the_element_eV": {"r²SCAN": 1.7, "PBEsol": 1.82, "RPBE": 1.56}, "end_over_start_eV": {"r²SCAN": 0.13, "PBEsol": 0.17, "RPBE": 0.16}, "log10_of_the_hop's_rate_per_s": {"100 °C": {"r²SCAN": -8.1, "PBEsol": -10.3, "RPBE": -7.0, "spread": 3.3}, "400 °C": {"r²SCAN": 1.5, "PBEsol": 0.3, "RPBE": 2.1, "spread": 1.8}}, "in_r²SCAN": {"start's_distance_from_the_void_Å": 0.8, "at_the_start": {"neighbours": {"P": {"count": 2, "shortest_Å": 2.58, "mean_Å": 2.58}, "Ru": {"count": 9, "shortest_Å": 2.46, "mean_Å": 2.61}}, "charge_e": 0.89, "volume_Å³": 11.8, "moment_μB": 0.0, "atoms_near": "Ru -0.40 2.20 -1.03; Ru -1.10 1.57 1.68; Ru -0.44 -0.08 -2.52; Ru -0.79 -1.23 2.10; Ru -1.66 -1.89 -0.51; P 1.31 1.74 1.37; Ru 1.67 -1.49 -1.28; P 0.48 -2.49 0.49; Ru 2.39 0.86 -0.48; Ru -2.62 0.54 -0.89; Ru 2.04 -1.10 1.63; P -2.89 -0.35 1.25"}, "host_atoms_displaced_over_1_Å_at_the_start": {"P": 1, "Ru": 2}, "rise_in_the_cell's_pressure_on_insertion_GPa": 3.53, "estimated_change_at_a_relaxed_volume_eV": {"solution_energy": -0.19, "barrier": -0.1}, "at_the_top": {"neighbours": {"P": {"count": 1, "shortest_Å": 2.41, "mean_Å": 2.41}, "Ru": {"count": 11, "shortest_Å": 2.5, "mean_Å": 2.79}}, "charge_e": 0.86, "volume_Å³": 12.9, "moment_μB": 0.0, "atoms_near": "P -1.21 0.69 1.96; Ru -0.64 -2.37 -0.44; Ru 2.37 0.69 -0.55; Ru -0.34 1.07 -2.35; Ru 1.29 -1.18 -1.97; Ru -2.28 1.34 -0.23; Ru 2.00 -1.88 0.47; Ru 1.79 0.18 2.13; Ru 0.03 -1.78 2.24; Ru -0.28 2.68 1.08; Ru -2.32 -0.64 -1.84; Ru 1.07 3.04 -1.20"}, "moving_most_across_the_top": "Ru, 4.3 Å from the guest", "at_the_end": {"neighbours": {"P": {"count": 1, "shortest_Å": 3.02, "mean_Å": 3.02}, "Ru": {"count": 11, "shortest_Å": 2.49, "mean_Å": 2.7}}, "charge_e": 0.89, "volume_Å³": 12.4, "moment_μB": 0.0}, "jump_Å": 3.42, "neighbours_left_behind": 7, "other_atoms_that_moved_over_1_Å": ["Ru 3.1", "Ru 1.7", "Ru 1.1", "P 1.1"], "band": [[0.0, 0.0], [0.3, 0.76], [1.1, 1.19], [1.6, 0.98], [1.9, 1.32], [2.2, 1.41], [2.2, 1.53], [2.5, 1.47], [2.9, 0.9], [3.4, 0.35], [3.4, 0.18]], "other_bands'_tops_eV": ["1.80 (unfinished)", "2.19 (unfinished)", "2.86 (unfinished)"], "moved_with_spin": false, "rise_in_the_cell's_pressure_from_start_to_top_GPa": 0.87}}, {"cell": 2, "solution_energy_eV": {"r²SCAN": 0.61, "PBEsol": 0.36, "RPBE": 0.45}, "barrier_eV": {"r²SCAN": 2.39, "PBEsol": 2.55, "RPBE": 2.25}, "top_over_the_element_eV": {"r²SCAN": 3.0, "PBEsol": 2.91, "RPBE": 2.69}, "end_over_start_eV": {"r²SCAN": 2.02, "PBEsol": 2.3, "RPBE": 1.93}, "log10_of_the_hop's_rate_per_s": {"100 °C": {"r²SCAN": -19.4, "PBEsol": -21.5, "RPBE": -17.4, "spread": 4.1}, "400 °C": {"r²SCAN": -4.7, "PBEsol": -5.9, "RPBE": -3.7, "spread": 2.2}}, "in_r²SCAN": {"start's_distance_from_the_void_Å": 1.1, "at_the_start": {"neighbours": {"P": {"count": 2, "shortest_Å": 2.54, "mean_Å": 2.58}, "Ru": {"count": 11, "shortest_Å": 2.55, "mean_Å": 2.85}}, "charge_e": 0.92, "volume_Å³": 13.0, "moment_μB": 0.0, "atoms_near": "P 1.63 1.81 0.74; Ru 1.98 -0.49 1.53; P -1.62 2.02 -0.32; Ru 0.69 -2.52 0.31; Ru -1.54 -1.81 1.15; Ru -1.11 0.84 -2.25; Ru -1.35 -1.74 -1.50; Ru 2.37 -1.07 -1.01; Ru -0.31 -0.08 2.88; Ru -0.55 2.34 1.65; Ru 0.46 2.83 -1.10; Ru -3.08 -0.14 -0.26; P 1.23 1.25 -2.68; P -2.55 -0.17 2.28; Ru 0.78 -0.99 -3.21; Ru 3.01 1.59 -1.08"}, "host_atoms_displaced_over_1_Å_at_the_start": {"P": 1, "Ru": 2}, "rise_in_the_cell's_pressure_on_insertion_GPa": 2.58, "estimated_change_at_a_relaxed_volume_eV": {"solution_energy": -0.09, "barrier": -0.09}, "at_the_top": {"neighbours": {"P": {"count": 2, "shortest_Å": 2.65, "mean_Å": 2.69}, "Ru": {"count": 8, "shortest_Å": 2.47, "mean_Å": 2.66}}, "charge_e": 0.92, "volume_Å³": 13.1, "moment_μB": 0.0}, "moving_most_across_the_top": "the guest", "at_the_end": {"neighbours": {"P": {"count": 2, "shortest_Å": 2.42, "mean_Å": 2.5}, "Ru": {"count": 9, "shortest_Å": 2.48, "mean_Å": 2.69}}, "charge_e": 0.91, "volume_Å³": 12.3, "moment_μB": 0.0}, "jump_Å": 1.84, "neighbours_left_behind": 7, "other_atoms_that_moved_over_1_Å": ["Ru 1.5", "Ru 1.5", "P 1.4", "Ru 1.3", "Ru 1.2", "P 1.2", "Ru 1.1", "Ru 1.0", "Ru 1.0", "P 1.0"], "band": [[0.0, 0.0], [0.1, 0.22], [0.1, 0.4], [0.4, 0.59], [0.6, 1.51], [1.4, 2.44], [1.6, 2.41], [1.7, 1.73], [1.7, 1.84], [1.8, 1.99], [1.8, 2.08]], "band's_warnings": ["neb_end_point"], "other_bands'_tops_eV": ["3.13 (unfinished)", "3.49 (unfinished)", "3.77 (unfinished)"], "moved_with_spin": false, "rise_in_the_cell's_pressure_from_start_to_top_GPa": 1.03}}, {"cell": 2, "took_the_site_of_a_host_atom": "Ru", "solution_energy_eV": {"r²SCAN": 0.69, "RPBE": 0.63}, "barrier_eV": {"r²SCAN": 1.32, "RPBE": 1.2}, "top_over_the_element_eV": {"r²SCAN": 2.01, "PBEsol": 2.11, "RPBE": 1.83}, "end_over_start_eV": {"r²SCAN": 0.88, "PBEsol": 0.79, "RPBE": 0.76}, "log10_of_the_hop's_rate_per_s": {"100 °C": {"r²SCAN": -4.9, "PBEsol": -5.8, "RPBE": -3.3, "spread": 2.5}, "400 °C": {"r²SCAN": 3.3, "PBEsol": 2.8, "RPBE": 4.2, "spread": 1.4}}, "in_r²SCAN": {"start's_distance_from_the_void_Å": 2.4, "at_the_start": {"neighbours": {"P": {"count": 3, "shortest_Å": 2.74, "mean_Å": 2.79}, "Ru": {"count": 11, "shortest_Å": 2.55, "mean_Å": 2.87}}, "charge_e": 0.91, "volume_Å³": 13.6, "moment_μB": 0.0, "atoms_near": "Ru -2.29 -1.05 0.38; Ru -2.21 1.44 -0.06; P 2.49 1.10 -0.34; Ru 0.17 2.76 0.09; Ru -0.60 -1.32 2.36; P 0.25 -0.23 -2.76; Ru -0.79 1.50 2.23; Ru -0.93 1.61 -2.14; P 1.66 -0.63 2.22; Ru -0.47 -2.82 0.17; Ru 1.75 1.55 1.74; Ru 2.20 -0.75 -1.77; Ru -1.48 -1.67 -2.15; P 1.43 -2.86 -0.98; Ru 1.56 2.01 -2.19"}, "host_atoms_displaced_over_1_Å_at_the_start": {"Ru": 2}, "rise_in_the_cell's_pressure_on_insertion_GPa": 3.89, "estimated_change_at_a_relaxed_volume_eV": {"solution_energy": -0.22, "barrier": -0.05}, "at_the_top": {"neighbours": {"P": {"count": 3, "shortest_Å": 2.39, "mean_Å": 2.56}, "Ru": {"count": 10, "shortest_Å": 2.54, "mean_Å": 2.91}}, "charge_e": 0.93, "volume_Å³": 13.3, "moment_μB": 0.0, "atoms_near": "P 1.00 2.15 -0.32; P 0.54 -0.03 2.38; Ru -2.52 0.12 -0.22; Ru 0.45 -2.14 1.59; Ru 1.04 -0.24 -2.49; Ru 2.12 -1.75 -0.48; Ru -1.63 -2.29 -0.12; P 0.14 -2.42 -1.50; Ru 2.77 0.61 -0.65; Ru -1.84 -0.72 2.14; Ru 0.33 2.19 1.89; P -1.04 0.29 -3.12; Ru 2.80 0.34 1.89; Ru -1.10 3.25 -0.02; Ru 0.28 2.52 -2.39"}, "moving_most_across_the_top": "Ru, 2.5 Å from the guest", "at_the_end": {"neighbours": {"P": {"count": 3, "shortest_Å": 2.37, "mean_Å": 2.56}, "Ru": {"count": 9, "shortest_Å": 2.44, "mean_Å": 2.74}}, "charge_e": 0.86, "volume_Å³": 12.3, "moment_μB": 0.0}, "jump_Å": 2.04, "neighbours_left_behind": 7, "other_atoms_that_moved_over_1_Å": ["P 3.0", "Ru 2.4", "Ru 2.3"], "band": [[0.0, 0.0], [0.6, 1.06], [0.7, 0.96], [1.4, 1.29], [1.5, 1.23], [1.8, 0.93], [2.0, 0.9]], "band's_warnings": ["neb_end_point"], "other_bands'_tops_eV": ["2.59 (unfinished)", "2.78 (unfinished)", "3.33 (unfinished)", "3.48 (unfinished)", "4.45 (unfinished)"], "moved_with_spin": false, "rise_in_the_cell's_pressure_from_start_to_top_GPa": 0.46}}, {"cell": 3, "solution_energy_eV": {"r²SCAN": -0.29, "PBEsol": -0.44, "RPBE": -0.27}, "barrier_eV": {"r²SCAN": 1.97, "PBEsol": 2.38, "RPBE": 1.9}, "top_over_the_element_eV": {"r²SCAN": 1.68, "PBEsol": 1.94, "RPBE": 1.62}, "end_over_start_eV": {"r²SCAN": 1.75, "PBEsol": 2.08, "RPBE": 1.68}, "log10_of_the_hop's_rate_per_s": {"100 °C": {"r²SCAN": -13.7, "PBEsol": -19.2, "RPBE": -12.7, "spread": 6.5}, "400 °C": {"r²SCAN": -1.6, "PBEsol": -4.6, "RPBE": -1.0, "spread": 3.6}}, "in_r²SCAN": {"start's_distance_from_the_void_Å": 0.6, "at_the_start": {"neighbours": {"P": {"count": 3, "shortest_Å": 2.52, "mean_Å": 2.82}, "Ru": {"count": 11, "shortest_Å": 2.59, "mean_Å": 2.78}}, "charge_e": 0.9, "volume_Å³": 12.8, "moment_μB": 0.0, "atoms_near": "P -0.32 2.50 -0.05; Ru 0.73 -2.44 -0.46; Ru -0.99 0.34 -2.38; Ru 1.50 -0.64 -2.10; Ru -1.89 -0.59 1.83; Ru 2.61 -0.73 0.33; Ru -2.09 -1.58 -0.81; Ru 1.88 1.87 0.74; Ru 0.91 1.88 -1.82; Ru -0.45 1.72 2.17; Ru 0.69 -1.79 2.12; P 1.56 0.32 2.40; P -1.21 -2.62 0.99; Ru -3.25 0.84 0.24"}, "host_atoms_displaced_over_1_Å_at_the_start": {"P": 2, "Ru": 2}, "rise_in_the_cell's_pressure_on_insertion_GPa": 2.44, "estimated_change_at_a_relaxed_volume_eV": {"solution_energy": -0.09, "barrier": -0.25}, "at_the_top": {"neighbours": {"P": {"count": 1, "shortest_Å": 2.43, "mean_Å": 2.43}, "Ru": {"count": 10, "shortest_Å": 2.42, "mean_Å": 2.73}}, "volume_Å³": 13.1, "moment_μB": 0.0}, "moving_most_across_the_top": "Ru, 2.5 Å from the guest", "at_the_end": {"neighbours": {"P": {"count": 2, "shortest_Å": 2.5, "mean_Å": 2.73}, "Ru": {"count": 10, "shortest_Å": 2.44, "mean_Å": 2.75}}, "charge_e": 0.89, "volume_Å³": 13.0, "moment_μB": 0.0}, "jump_Å": 2.92, "neighbours_left_behind": 9, "other_atoms_that_moved_over_1_Å": ["Ru 1.3"], "band": [[0.0, 0.0], [0.1, 0.12], [0.6, 0.86], [1.4, 1.82], [1.7, 1.82], [1.8, 1.81], [2.0, 1.81], [2.1, 1.8], [2.4, 1.88], [2.6, 1.94], [2.9, 1.76]], "other_bands'_tops_eV": ["2.38 (unfinished)", "2.87 (unfinished)", "2.99 (unfinished)", "3.09 (unfinished)", "3.28 (unfinished)"], "moved_with_spin": false, "rise_in_the_cell's_pressure_from_start_to_top_GPa": 2.36}}, {"cell": 3, "solution_energy_eV": {"r²SCAN": -0.31, "PBEsol": -0.39, "RPBE": -0.31}, "barrier_eV": {"r²SCAN": 1.01, "PBEsol": 1.13, "RPBE": 0.99}, "top_over_the_element_eV": {"r²SCAN": 0.69, "PBEsol": 0.74, "RPBE": 0.68}, "end_over_start_eV": {"r²SCAN": 0.45, "PBEsol": 0.59, "RPBE": 0.45}, "log10_of_the_hop's_rate_per_s": {"100 °C": {"r²SCAN": -0.7, "PBEsol": -2.3, "RPBE": -0.4, "spread": 1.9}, "400 °C": {"r²SCAN": 5.6, "PBEsol": 4.7, "RPBE": 5.8, "spread": 1.1}}, "host_settled_in_another_run_by_eV": {"r²SCAN": 0.19}, "in_r²SCAN": {"start's_distance_from_the_void_Å": 1.0, "at_the_start": {"neighbours": {"P": {"count": 3, "shortest_Å": 2.54, "mean_Å": 2.75}, "Ru": {"count": 10, "shortest_Å": 2.48, "mean_Å": 2.81}}, "charge_e": 0.95, "volume_Å³": 12.6, "moment_μB": 0.0}, "host_atoms_displaced_over_1_Å_at_the_start": {"P": 2, "Ru": 2}, "rise_in_the_cell's_pressure_on_insertion_GPa": 2.5, "estimated_change_at_a_relaxed_volume_eV": {"solution_energy": -0.06, "barrier": -0.06}, "at_the_top": {"neighbours": {"P": {"count": 1, "shortest_Å": 2.63, "mean_Å": 2.63}, "Ru": {"count": 10, "shortest_Å": 2.41, "mean_Å": 2.73}}, "charge_e": 0.87, "volume_Å³": 12.7, "moment_μB": 0.0, "atoms_near": "Ru -0.11 -2.02 1.31; Ru 2.26 0.69 0.56; Ru 0.73 2.24 -0.90; Ru -0.78 -2.08 -1.20; Ru -1.58 1.85 0.88; P -1.61 -0.10 -2.07; Ru -0.40 0.31 2.60; Ru 0.87 0.02 -2.54; Ru -2.63 -0.55 0.97; Ru 0.77 2.66 1.59; Ru 1.98 -1.03 2.57; P 3.09 0.15 -1.67; Ru -1.15 2.04 -2.71"}, "moving_most_across_the_top": "the guest", "at_the_end": {"neighbours": {"P": {"count": 1, "shortest_Å": 2.46, "mean_Å": 2.46}, "Ru": {"count": 11, "shortest_Å": 2.47, "mean_Å": 2.74}}, "charge_e": 0.87, "volume_Å³": 12.1, "moment_μB": 0.0}, "jump_Å": 2.15, "neighbours_left_behind": 6, "other_atoms_that_moved_over_1_Å": ["P 1.6", "Ru 1.5"], "band": [[0.0, 0.0], [0.1, 0.15], [0.4, 0.54], [0.9, 0.99], [1.3, 0.93], [1.5, 1.04], [1.8, 0.99], [1.8, 1.02], [1.8], [2.0, 0.84], [2.1, 0.6]], "other_bands'_tops_eV": ["1.22", "1.85", "1.54 (unfinished)", "1.64 (unfinished)", "1.76 (unfinished)", "1.91 (unfinished)"], "moved_with_spin": false, "rise_in_the_cell's_pressure_from_start_to_top_GPa": 0.86}}], "run_times": ["a search for paths on the learned potential PET-MAD-S 1.6 (101 atoms): 6,487 s on 16 vCPUs (AMD EPYC).", "r²SCAN relaxations and elastic bands in our DFT code, for a guest in a void, 13 runs (101 atoms): 53 to 190 s each on one H200.", "searches for saddles and their ends with a learned potential, and not DFT, 7 runs (101 atoms): 98 to 147 s each on one shared H100.", "searches for lower electronic states, and single points in r²SCAN, PBEsol and RPBE, in our DFT code, 7 runs (100 to 101 atoms): 35 to 105 s each on one H200.", "a search for paths on the learned potential PET-MAD-S 1.6, 2 runs (101 atoms): 2,177 to 4,284 s each on 4 vCPUs (AMD EPYC).", "r²SCAN relaxations and elastic bands in our DFT code, for a guest in a void, 3 runs (101 atoms): 71 to 180 s each on one H100.", "searches for lower electronic states, and single points in r²SCAN, PBEsol and RPBE, in our DFT code, 2 runs (100 to 101 atoms): 36 to 92 s each on one H100.", "r²SCAN relaxation of an element's crystal in our DFT code (1 atoms): 9 s on 8 vCPUs (AMD EPYC).", "PBEsol relaxation of an element's crystal in our DFT code (1 atoms): 7 s on 8 vCPUs (AMD EPYC).", "RPBE relaxation of an element's crystal in our DFT code (1 atoms): 6 s on 8 vCPUs (AMD EPYC)."]}